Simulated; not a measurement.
{"formula": "K2CaI2Br2", "space_group": "Immm", "property": "band gap", "method": {"name": "HSE06, without phonons or spin–orbit coupling, but for the values that name the coupling", "program": "dft"}, "notes": ["The change that spin–orbit coupling makes to the gap is from HSE06 made self-consistent with it."], "structure": {"cell": {"a": 4.317, "b": 7.441, "c": 15.808}, "sites": [["K", "4i", 0, 0, 0.3587], ["Ca", "2b", 0, 0.5, 0.5], ["I", "4j", 0.5, 0, 0.1922], ["Br", "4g", 0, 0.2643, 0]], "relaxed_in": "r²SCAN+rVV10", "starting_structure": "a calculated one from the Alexandria database"}, "values": {"band_gap_eV": 4.09, "gap_type": "direct", "valence_top_at": "Γ", "conduction_bottom_at": "Γ", "least_direct_gap_eV": 4.09, "band_gap_with_spin_orbit_eV": 3.92, "least_direct_gap_with_spin_orbit_eV": 3.92}, "ground_state": {"method": "r²SCAN+rVV10", "program": "dft", "energy_above_hull_meV_per_atom": 50, "band_gap_eV": 3.57, "band_gap_with_spin_orbit_eV": 3.41, "magnetic_order": "none"}, "notes_on_the_results": {"on_the_method": {"known_error": "In our tests on ten ionic halides to which it gave 4 to 6 eV, HSE06 was 1.1 to 2.6 eV narrower than the measured band gap."}}, "run_times": {"this_property": ["HSE06 single point with band energies (7 atoms, 36 k-points, bands at 1 k-point): 15 s on 16 vCPUs (Intel Xeon).", "HSE06 single point (7 atoms, 16 k-points): 8 s on 16 vCPUs (Intel Xeon).", "HSE06+SOC single point (7 atoms, 16 k-points): 27 s on 16 vCPUs (Intel Xeon).", "Together these used 13 vCPU-minutes."]}}